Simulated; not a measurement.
{"formula": "NbIrCuIn", "space_group": "F-43m", "property": "Bader charges", "method": {"name": "r²SCAN, with Bader's analysis of the density", "program": "our DFT code", "known_error": "In our tests on over 100 crystals, our DFT code's and VASP's mean charges of an element differed by 0.01 e in the median, and by about 0.3 e at most, in perchlorates, where our DFT code's match a calculation with all the electrons."}, "notes": ["A Bader charge is not an oxidation state: in a salt it's usually smaller, and in an alloy it also counts how the atoms share the space.", "Our own script averages the atoms' charges, and gives any maximum of the density on a bond between two like atoms of a non-metal or metalloid to those atoms.", "The values leave out spin–orbit coupling.", "The remaining notes are on the crystal's structure and ground state.", "In an intermetallic compound, boride, carbide or silicide of a transition metal, the gap in r²SCAN can be too wide as well as too narrow."], "values": {"mean_charges_e": {"Nb": 1.28, "Ir": -1.58, "Cu": -0.16, "In": 0.46}, "mean_basin_volumes_Å3": {"Nb": 13.8, "Ir": 21.8, "Cu": 12.9, "In": 15.4}}, "structure": {"cell": {"a": 6.345}, "sites": [["Nb", "4a", 0, 0, 0], ["Ir", "4c", 0.25, 0.25, 0.25], ["Cu", "4d", 0.75, 0.75, 0.75], ["In", "4b", 0.5, 0.5, 0.5]], "relaxed_in": "r²SCAN", "starting_structure": "a calculated one from the Open Quantum Materials Database"}, "ground_state": {"method": "r²SCAN", "program": "our DFT code", "energy_above_hull_meV_per_atom": 56, "magnetic_order": "none"}, "run_times": {"this_property": ["Our DFT code, r²SCAN single point with Bader charges (4 atoms, 9×9×9 k-mesh): 14 s on 4 vCPUs (Intel Xeon)."]}}